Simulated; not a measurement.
{"formula": "Pd2AuF8", "space_group": "C2/m", "property": "dielectric response", "method": {"name": "r²SCAN finite displacements for the vibrations and the Born charges, by forces and Berry phases, and HSE06 perturbation theory for the electronic permittivity, at 0 K, in its magnetic order and averaged over that order's domains", "program": "dft", "known_error": "In our tests of this method on magnetic insulators in which HSE06 gave a value, most of them with a U, the electronic permittivity was typically 5% from the measured one (12 crystals, whose mean errors reached 10%), and the static one typically 7% (15, many measured at room temperature, whose mean errors reached 21%), but no tested crystal had a moment on a 4d or 5d metal."}, "notes": ["Perturbation theory here doesn't take r²SCAN with spin, so the electronic permittivity is HSE06's, on the same structure.", "The indices and the reflectance, at normal incidence, hold well below the gap and above the vibrations, and the polarisability is by Clausius and Mossotti's relation. A single permittivity is a mean over directions, and the single index and the reflectance follow from the mean electronic permittivity. The principal indices are listed lowest first, and the birefringence is their spread.", "Tensors have x along a and y in the plane of a and b, and a Born tensor is that of the atom at its site's listed position, with a row for each direction of the field. An element's sites are numbered in the structure's order.", "The listed frequencies are harmonic, at Γ and transverse, with each degenerate set given once. Stability away from Γ wasn't calculated.", "The values leave out spin–orbit coupling.", "The remaining notes are on the crystal's structure and ground state.", "r²SCAN can choose the wrong magnetic order, or give one to a crystal that really has none."], "caution": "Some of these results are doubtful; see the notes after them.", "structure": {"cell": {"a": 10.446, "b": 6.773, "c": 4.449, "beta": 91.24}, "sites": [["Pd", "4i", 0.3914, 0, 0.7518], ["Au", "2a", 0, 0, 0], ["F", "4i", 0.2101, 0, 0.7598], ["F", "4i", 0.4136, 0, 0.2528], ["F", "8j", 0.1055, 0.2085, 0.252]], "relaxed_in": "r²SCAN", "starting_structure": "a calculated one from the Alexandria database"}, "values": {"static_permittivity": 6.73, "electronic_permittivity": 4.52, "ionic_permittivity": 2.21, "refractive_index": 2.13, "principal_refractive_indices": [2.003, 2.123, 2.245], "birefringence": 0.242, "reflectance_below_the_gap": 0.13, "electronic_polarisability_Å3_per_formula_unit": 20.3, "static_permittivity_tensor": [[5.96, 0, -0.22], [0, 7.53, 0], [-0.22, 0, 6.71]], "electronic_permittivity_tensor": [[4.44, 0, -0.17], [0, 5.04, 0], [-0.17, 0, 4.08]], "born_charges_e": [{"site": "Pd", "mean": 3.04, "tensor": [[2.75, 0, 0.11], [0, 3.53, 0], [-0.38, 0, 2.84]]}, {"site": "Au", "mean": 2.27, "tensor": [[1.53, 0, 0.87], [0, 3.9, 0], [0.23, 0, 1.38]]}, {"site": "F1", "mean": -0.63, "tensor": [[-1.14, 0, -0.5], [0, -0.39, 0], [-0.17, 0, -0.35]]}, {"site": "F2", "mean": -1.43, "tensor": [[-1.65, 0, -0.07], [0, -0.22, 0], [0.43, 0, -2.43]]}, {"site": "F3", "mean": -1.06, "tensor": [[-0.36, -0.68, 0.02], [-0.24, -2.43, -0.22], [0, -0.13, -0.38]]}], "infrared_active_frequencies_cm-1": [91, 119, 127, 146, 165, 180, 205, 251, 330, 338, 346, 397, 479, 516, 576], "permittivity_that_each_adds": [0.05, 0.1, 0.07, 0.09, 0.06, 0.03, 0.11, 0.0, 0.74, 0.0, 0.01, 0.15, 0.07, 0.61, 0.1], "other_optical_frequencies_cm-1": [46, 105, 117, 125, 168, 173, 225, 226, 268, 296, 335, 402, 441, 470, 565], "highest_polar_longitudinal_frequency_cm-1": 603}, "ground_state": {"method": "r²SCAN", "program": "dft", "energy_above_hull_meV_per_atom": 98, "magnetic_order": "antiferromagnetic"}, "notes_on_the_results": {"notes": ["Of the 2.21 that the ions add to the mean permittivity, 0.74 comes from the vibration at 330 cm⁻¹ (kinetic energy 81% F and 19% Pd) and 0.61 from that at 516 cm⁻¹ (79% F and 21% Pd). The lowest vibration that adds 0.1 or more is at 205 cm⁻¹ (91% F), and adds 0.11. The polar vibrations' mean frequency, weighted by what each adds and taken over inverse squares, is 259 cm⁻¹. That leaves out those under 119 cm⁻¹, which together add only 0.05.", "The lowest optical vibration's kinetic energy is 92% F, and the highest one's 80% F and 20% Pd.", "Where the gap without exact exchange is narrow or closed, as it is here, HSE06's electronic permittivity can be far off.", "Whether it has a gap depends on its magnetic state, since it is a metal in at least one other that was tried.", "The structure's symmetry forbids piezoelectricity.", "For comparison, the crystal was relaxed again and calculated wholly in PBEsol, with a U of 2.5 eV on Au and 3.5 eV on Pd. Its volume there is 1.1% larger. Its gap on the k-mesh is then 0.98 eV. That gives a mean electronic permittivity of 7.13 and a static one of 9.25, with the lowest vibration at 42 cm⁻¹. That relaxation, and any run in PBEsol with phonons or Berry phases, count in this record's times, but not in its values.", "The remaining notes are on the crystal's structure and ground state.", "In its magnetic order, a distortion strains the crystal by up to 0.4% and shifts atoms by up to 0.02 Å, which is averaged out in the structure that is given.", "Without a U, the gap in r²SCAN of a compound with moments on an open d shell can be several times too narrow."]}, "run_times": {"this_property": ["r²SCAN finite-difference Γ-point phonons with their ground state (22 atoms, 120 k-points, spin-polarised): 23 min on 16 vCPUs (Intel Xeon).", "r²SCAN single point with Berry-phase polarisation, 34 runs (22 atoms, 150 k-points, spin-polarised): 29 s to 2.0 min each on 16 vCPUs, summing to 47 min.", "HSE06 single point (22 atoms, 36 k-points, spin-polarised): 65 s on 16 vCPUs (Intel Xeon).", "HSE06 DFPT permittivity and Born charges with their ground state (22 atoms, 36 k-points, further k-points of its own for the field's response, spin-polarised): 41 min on 32 vCPUs (Intel Xeon).", "PBEsol+U single point, 4 runs (22 atoms, spin-polarised): from 18 s (3×3×3 k-mesh, light settings) to 44 s (36 k-points) on 4 vCPUs (Intel Xeon), summing to 1.9 min.", "PBEsol+U single point (22 atoms, 192 k-points, spin-polarised): 39 s on 16 vCPUs (Intel Xeon).", "PBEsol+U search for the lowest filling of the orbitals, 2 runs (22 atoms, 12 k-points, spin-polarised, light settings): 14 to 46 s each on 4 vCPUs (Intel Xeon).", "PBEsol+U relaxation, 2 runs (22 atoms, spin-polarised): 66 s (120 k-points, 2 steps) and 77 s (60 k-points, 12 steps) on 16 vCPUs.", "PBEsol+U single point with band energies, 3 runs (22 atoms, 120 k-points, spin-polarised): from 21 s (bands at 15 k-points) to 55 s (bands at 240 k-points) on 16 vCPUs (Intel Xeon), summing to 2.1 min.", "PBEsol+U DFPT Γ-point phonons, permittivity and Born charges with their ground state (22 atoms, 80 k-points, further k-points of its own for the field's response, spin-polarised): 9.0 min on 16 vCPUs (Intel Xeon).", "Together these used 45 vCPU-hours."]}}